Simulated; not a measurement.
{"formula": "Ba2ZnMoO6", "space_group": "Fm-3m", "property": "point defect", "of": {"defect": "K on Ba's site"}, "method": {"name": "r²SCAN supercell at one k-point, searched from several starting structures in PBEsol, corrected for its size, and set against HSE06's band edges", "program": "VASP 6.6.1, with our DFT code for the band edges and the permittivity, and pydefect 0.10.1 for the correction", "known_error": "Twenty-four acceptors' levels were 0.26 eV from measured ones on average, and mostly too deep, and localised holes were up to 0.8 eV too deep; formation energies were 0.5 eV off for Schottky and Frenkel pairs, nearly all in halides, and a like calculation of neutral oxygen vacancies was 0.8 eV off."}, "notes": ["Charges from +1 to −1 were calculated, in a supercell of 60 atoms whose images lie 9.9 Å apart. There, at one mean-value k-point, away from Γ, VASP relaxed nine defect structures with PBEsol, and then, with r²SCAN, the best at each charge that the defect held. A relaxation stops, often at its first step in the second functional, once it is predicted to gain under 4 meV more in the first or 8 meV in the second, and that gain is counted. One that runs out of steps may have up to 50 meV left. The size correction (after Kumagai and Oba) uses a static permittivity of 39.", "The remaining notes are on the crystal's structure and ground state.", "The gap in r²SCAN is typically 20 to 30% too narrow, by our tests."], "caution": "Some of these results are doubtful; see the notes after them.", "structure": {"cell": {"a": 8.111}, "sites": [["Ba", "8c", 0.25, 0.25, 0.25], ["Zn", "4a", 0, 0, 0], ["Mo", "4b", 0.5, 0.5, 0.5], ["O", "24e", 0.2626, 0, 0]], "relaxed_in": "r²SCAN", "starting_structure": "a calculated one from the Materials Cloud three-dimensional crystals database, as copied in the data set Massive Atomic Diversity"}, "values": {"host_band_gap_eV": 3.62, "stable_charges": [1, 0, -1], "transition_levels": [{"charges": "+1/0", "above_valence_band_eV": 0.63, "below_conduction_band_eV": 2.99}, {"charges": "0/-1", "above_valence_band_eV": 0.68, "below_conduction_band_eV": 2.94, "kind": "hole localised at the defect"}], "formation_energy_with_fermi_level_at_valence_band_top_eV": {"+1": 1.43, "0": 2.06, "-1": 2.75}, "formation_energy_with_fermi_level_in_mid_gap_eV": 0.93, "growth_for_these_energies": {"favours_the_defect": "most", "chemical_potentials_from_elements_at_0_K_eV": {"K": -1.89, "Ba": -4.68}, "in_equilibrium_with": ["O₂ gas at 1000 K and 1 bar", "solid ZnO from the Materials Project", "solid K₂MoO₄ from the Materials Project"]}, "unpaired_electrons": {"+1": 0, "0": 1, "-1": 0}, "capture_of_a_carrier": {"charge_before": 0, "captures": "electron", "zero_phonon_line_eV": 2.94, "relaxation_energy_eV": 1.2, "mean_phonon_energy_meV": 45, "huang_rhys_factor": 26.4, "classical_barrier_to_nonradiative_capture_eV": 0.63, "emission_peak_if_radiative_eV": 1.74, "emission_width_at_300_K_eV": 0.65}}, "ground_state": {"method": "r²SCAN", "program": "our DFT code", "energy_above_hull_meV_per_atom": 0, "magnetic_order": "none"}, "notes_on_the_results": {"notes": ["Aligned by the mean electrostatic potential, HSE06's valence-band top lies 0.79 eV below r²SCAN's, and its conduction-band bottom 0.24 eV above r²SCAN's, whose gap is 2.59 eV with the supercell's settings. Unless it is said below, a deep level stays put while those edges move, so its depth changes by that edge's shift.", "At the level (0/−1) the hole is localised on a single O (one with 3 Ba, 1 K, 1 Mo and 1 Zn neighbours). Its energy is taken from the orbital that it empties, in the distorted cell with that orbital filled, since r²SCAN would spread it out, and moves with the valence-band top from r²SCAN to HSE06.", "At a charge of −1, it has 12 O at 2.90 Å, 4 Zn at 3.49 Å and 4 Mo at 3.48 Å, where Ba had 12 O at 2.87 Å, 4 Zn at 3.51 Å and 4 Mo at 3.51 Å. At a charge of +1, it has 12 O at 2.58 to 3.14 Å, where Ba had 12 O at 2.87 Å, and one O atom has moved 0.8 Å towards the defect's site, and two O have formed a bond of 1.54 Å. At a charge of 0 the defect has the localised hole. 72% of its orbital is on one O, with 7% on another O nearby. The first O's bond to Mo, of 1.91 Å, lengthens by 0.28 Å, its bond to Zn, of 2.12 Å, shortens by 0.05 Å, its 3 bonds to Ba, of 2.85 Å, change by between −0.01 and +0.07 Å, and its bond to K, of 2.90 Å, shortens by 0.02 Å.", "At a charge of 0 the defect can capture an electron from the conduction-band bottom, which frees 2.94 eV. The atoms then move, by 2.7 amu^½ Å in mass-weighted distance, and give 1.20 eV to phonons, so the emission peaks at 1.74 eV. Of that relaxation, 0.38 eV is the correction for the cell's size, mostly for the ions' polarisation beyond it. The motion and its forces are only those within the cell. By the forces that set off that motion, the phonons' mean energy is 45 meV, and so the Huang–Rhys factor is 26. That makes the band 0.55 eV wide at half its height in the cold, and 0.65 eV at 300 K. The two states' parabolas cross 0.63 eV up, which is the classical barrier to capture without light. Any error in HSE06's gap passes into these energies. Stiff modes rule the phonons' mean energy, so the Huang–Rhys factor is a lower bound. The electron is taken from its band's edge, though by this method it first traps itself in this crystal, by 0.36 eV, which would lower the zero-phonon line by as much. In our tests in GaN, this method's emission peaks were 0.15 to 0.9 eV too low.", "By this method a hole also traps itself in the perfect crystal, by 0.49 eV, so no more than the rest of its depth binds it to the defect.", "O₂ is taken as no richer than at 1000 K and 1 bar, and all else is at 0 K. With the Fermi level less than 0.88 eV below the conduction-band bottom its energy is below zero, so it would form until it had pushed the Fermi level back.", "By this method, the last hole at a charge of +1 is bound hardly more deeply, if at all, than one that traps itself in the perfect crystal, which gains 0.49 eV with its self-interaction avoided. So it may belong or pass to the host, and that charge may not be stable. The charge 0 is stable by only 0.02 eV, which is within this method's error, so it may not be stable at all. This K has no valence electron left to give once the defect's charge is −1, so at +1 the further holes are on the host's atoms. Only the nearest neighbours are listed, so longer bonds may be left out. In such a compound of Mo, HSE06's gap may be too wide as well as too narrow, and the levels' depths err with it. The edges' error also passes into the formation energies of charged states, and of those with a shallow or localised carrier."]}, "run_times": {"this_property": ["Our DFT code, r²SCAN single point (10 atoms, 4×4×4 k-mesh): 4 s on 4 vCPUs (Intel Xeon 6975P-C).", "Our DFT code, HSE06 single point with band energies (10 atoms, 4×4×4 k-mesh, bands at 2 k-points): 24 s on 16 vCPUs (AMD EPYC).", "Our DFT code, r²SCAN single point with band energies (10 atoms, 5×5×5 k-mesh, bands at 4 k-points): 4 s on 4 vCPUs (AMD EPYC).", "Our DFT code, r²SCAN DFPT Γ-point phonons, permittivity and Born charges with their ground state (10 atoms, 5×5×5 k-mesh, further k-points of its own for the field's response): 19 s on 16 vCPUs (AMD EPYC).", "pydefect, finite-size charge corrections, 14 runs: 2 to 3 s each on 4 vCPUs (AMD EPYC), summing to 31 s.", "Its runs, timed or not, include those on the perfect crystal, and any on an element, but not those behind its hull of competing phases."]}}